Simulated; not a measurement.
{"material": "A free film of polar orthorhombic (Pca2₁) ZrO2 with (111) faces, 4 layers of cations thick, at its crystal's own lattice, bare", "series": ["A free film of polar orthorhombic (Pca2₁) ZrO2 with (111) faces, at its crystal's own lattice, bare. What changes is the thickness.", "A free film of a compound in the phase polar orthorhombic (Pca2₁) with (111) faces, 4 layers of cations thick, at its crystal's own lattice, bare. What changes is the compound.", "A free film of ZrO2 with faces that come from the fluorite cube's {111}, 4 layers of cations thick, at its crystal's own lattice, bare. What changes is the phase and its face.", "A free film of polar orthorhombic (Pca2₁) ZrO2 with (111) faces, 4 layers of cations thick, at its crystal's own lattice. What changes is what cancels the polarisation's bound charge."], "method": "Plane-wave PAW DFT in VASP 6.6.1, with static nuclei and a 600 eV cutoff, on a neutral periodic film of Zr16O32 with 14 Å of vacuum and a dipole correction. It was cut from the crystal's r²SCAN+rVV10 structure (indexed on a cell of 5.273, 5.062 and 5.085 Å at 90.0°, 90.0° and 90.0°), with a face of 7.175 × 7.310 Å at 60.8°. Energies are on a 1×2 k-mesh that is shifted off Γ. Levels are on a 2×2 one with Γ, which can miss a band's edge, and so are HSE06's energies, as differences from r²SCAN+rVV10's. One-shot HSE06 is HSE06's energy and levels on r²SCAN+rVV10's orbitals, without self-consistency. There is no vibrational energy, substrate or electrode. The learned potential PET-MAD, with an electrostatic term of ours, relaxed 615 arrangements of a face on 1 cut between the layers of cations, with the inside held, and then 26 whole films. It also relaxed 1 start made from the forms that like films take at another thickness or strain, in a smaller cell or in a like compound. With steps from PET-MAD, r²SCAN+rVV10 relaxed 3 structures, and this is the lowest that keeps the phase. The others ended +0.02 and +0.23 eV from it. No larger cell was searched, and no other phase unless this film or a like one fell into it. Every atom was free, with no symmetry. The other functionals' values are single points on that structure and on its crystal's. By our own marks, a film keeps its phase if at most a twentieth of its middle layers' bonds break, as few are new, and as vectors they lie within 0.35 Å of the crystal's on average. A bond that moves by over 1.2 Å counts as broken.", "known_errors": ["r²SCAN+rVV10's bare surface energies, as means over Wulff shapes, against 17 measured on oxides, nearly all by calorimetry on powders: 28% off on average (our mark is 25%), and 7 are too large in size; the changes between them are 79% off (mark 50%), and 37 of 49 go the right way. This missed our marks. The measurements disagree too: monoclinic ZrO2 has 3.45 J/m² by its heat of solution (Radha et al., 2009), and 1.93 by that of adsorbing water (Drazin and Castro, 2015).", "r²SCAN+rVV10's shifts of the outer atoms, against 18 from diffraction on TiO2, Al2O3, MgO and ZnO: 64% off on average (our mark is 40%), and 12 are too large in size; 16 of 18 have the right sign. This missed our marks.", "The crystals' ionisation energies in HSE06, one-shot or self-consistent, against 9 from photoemission on oxides and GaN: 7% off on average (our mark is 10%), and 3 are too large in size; the changes between them are 71% off (mark 50%), and 24 of 27 go the right way. This missed our marks.", "A search with twice the effort, from another seed, found a lower form, by over 0.02 J/m², in 0 of 40 bare films that keep their phase. The largest gain was 0.00 J/m², or 0% of their mean surface energy.", "The records give the forms so found, but a film with no such start may have missed as much.", "In PBEsol, Quantum ESPRESSO's energies for each area differ from VASP's by 1.1% on average, in 82 of our bare films.", "On average over the 319 of our bare ZrO2 films that had both, one-shot HSE06 differs from self-consistent HSE06 by 0.2% in the energy for each area, +0.05 eV (+0.6%) in the ionisation energy and +0.12 eV (+2.4%) in the gap."], "doubts": ["Some of these results are doubtful; see the notes after them."], "thickness_at_the_crystal's_density_nm": 1.19, "r²SCAN+rVV10_phase": "Of the 81 bonds that its middle has as cut, it has broken 0, and it has made 1 new. As vectors they lie 0.17 Å from the crystal's. The coordination there is 6.7. So it keeps its phase.", "energies": {"about": "The film's energy over that of its crystal, for the area of its two faces, so it's their mean.", "excess_energy_J_per_m2": {"r²SCAN+rVV10": 1.556, "r²SCAN": 1.319, "PBEsol": 1.262, "LDA": 1.504, "one-shot HSE06": 1.219, "HSE06": 1.218, "spread_as_percent_of_the_main_value": 22}, "the_compound's_usual_phase": "monoclinic (P2₁/c)", "the_film's_energy_over_that_phase's_crystal_meV_per_cation": {"r²SCAN+rVV10": 590.4, "r²SCAN": 520.9, "PBEsol": 502.7, "LDA": 576.9, "one-shot HSE06": 497.5, "HSE06": 497.4}, "its_own_crystal's_part_of_that_meV_per_cation": {"r²SCAN+rVV10": 34.8, "r²SCAN": 50.0, "PBEsol": 52.3, "LDA": 40.1, "one-shot HSE06": 62.4, "HSE06": 62.7}}, "r²SCAN+rVV10_stress": {"about": "The film's stress beyond its crystal's, as the mean of its two faces. It's positive where a face would shrink, and x is along the cell's first axis.", "excess_stress_N_per_m": {"xx": 3.16, "yy": 2.79, "xy": -0.38}}, "r²SCAN+rVV10_polarisation": {"the_crystal's_bound_charge_by_formal_charges": "0.91 e on each face of the cell (32 μC/cm²), positive on the bottom", "cations'_mean_shift_against_the_anions_along_x_y_and_the_normal_A": {"in_the_crystal": [0.205, -0.115, -0.169], "in_the_film's_middle": [0.208, -0.095, -0.065]}, "about_that_shift": "The film's is the crystal's, plus the mean change in each middle cation's offset from the centre of the 8 anions that are its nearest in the unstrained crystal.", "that_shift_in_the_middle_along_the_crystal's_as_percent_of_it": 77}, "levels_eV": {"the_top's_vacuum_over_the_bottom's": {"r²SCAN+rVV10": 1.07, "r²SCAN": 1.06, "PBEsol": 0.97, "LDA": 0.98, "HSE06": 1.17}, "about_the_edges": "Against the vacuum beside each face. The film's own edges are its last filled and first empty levels, wherever in the film they lie. The crystal's edges are those of the bulk, placed by the mean potential at the middle layers' cations, so they leave out surface states and confinement.", "the_film's_own_edges": {"r²SCAN+rVV10": {"top": {"ionisation_energy": 7.17, "electron_affinity": 3.91}, "bottom": {"ionisation_energy": 6.11, "electron_affinity": 2.85}, "gap": 3.26}, "one-shot HSE06": {"top": {"ionisation_energy": 7.91, "electron_affinity": 3.45}, "bottom": {"ionisation_energy": 6.85, "electron_affinity": 2.38}, "gap": 4.47}, "HSE06": {"top": {"ionisation_energy": 7.87, "electron_affinity": 3.6}, "bottom": {"ionisation_energy": 6.7, "electron_affinity": 2.43}, "gap": 4.27}}, "the_crystal's_edges": {"r²SCAN+rVV10": {"top": {"ionisation_energy": 7.96, "electron_affinity": 3.58}, "bottom": {"ionisation_energy": 6.89, "electron_affinity": 2.51}, "gap": 4.39}, "one-shot HSE06": {"top": {"ionisation_energy": 8.71, "electron_affinity": 3.1}, "bottom": {"ionisation_energy": 7.64, "electron_affinity": 2.03}, "gap": 5.6}, "HSE06": {"top": {"ionisation_energy": 8.74, "electron_affinity": 3.24}, "bottom": {"ionisation_energy": 7.56, "electron_affinity": 2.06}, "gap": 5.5}}, "a_triplet's_energy_over_this_state_in_r²SCAN+rVV10": "about 4.3. "}, "r²SCAN+rVV10_structure": {"about": "Coordinations are Hoppe's effective ones, with their weighted bond lengths. An anion's charge is Bader's, with its hydrogens'. A face's anions are those down to 1.2 Å under its outer layer of cations.", "space_group_within_0.05_A": "P1", "its_cut_leaves_two_like_faces": false, "the_crystal": {"coordination": 6.8, "bond_A": 2.148, "bader_charge_e": 2.68, "anions": ["4 O on 3 cations at 2.12 Å, -1.33 e", "4 O on 4 cations at 2.19 Å, -1.35 e"]}, "layers_of_cations_from_the_top": {"coordination": [5.6, 6.6, 6.7, 5.4], "bond_A": [2.123, 2.143, 2.139, 2.112], "bader_charge_e": [2.65, 2.68, 2.68, 2.63]}, "spacings_between_them_A": [2.968, 2.987, 2.95], "their_changes_from_the_crystal's_percent": [0.1, 0.7, -0.5], "each_face's_anions_and_any_foreign_ones_inside": {"top": ["2 O on 2 cations at 2.00 Å, -1.25 e", "4 O on 3 cations at 2.15 Å, -1.34 e", "2 O on 4 cations at 2.21 Å, -1.34 e"], "bottom": ["2 O on 2 cations at 2.01 Å, -1.27 e", "3 O on 3 cations at 2.18 Å, -1.34 e", "3 O on 4 cations at 2.23 Å, -1.37 e"]}, "cell_A": [[7.175, 0.0, 0.0], [3.572, 6.378, 0.0], [0.0, 0.0, 25.1]], "fractional_positions": {"O": "0.9136 0.9565 0.7217; 0.4024 0.6376 0.7116; 0.9663 0.5443 0.7053; 0.4505 0.0178 0.7043; 0.7994 0.3309 0.6776; 0.3257 0.3622 0.6521; 0.7782 0.8650 0.6373; 0.1777 0.9523 0.6372; 0.5896 0.6369 0.6046; 0.0600 0.3247 0.5928; 0.6460 0.2250 0.5878; 0.1272 0.6800 0.5848; 0.4609 0.0210 0.5584; 0.9864 0.0434 0.5324; 0.4478 0.5496 0.5218; 0.8357 0.6347 0.5174; 0.2422 0.3215 0.4865; 0.7172 0.0137 0.4733; 0.3035 0.9116 0.4691; 0.7905 0.3636 0.4653; 0.1224 0.7109 0.4385; 0.6441 0.7283 0.4139; 0.4806 0.3289 0.4054; 0.1127 0.2173 0.4007; 0.8800 0.0273 0.3650; 0.9779 0.5788 0.3583; 0.4190 0.6342 0.3475; 0.4714 0.0481 0.3472; 0.7918 0.3969 0.3050; 0.2920 0.4004 0.2899; 0.1696 0.9850 0.2857; 0.8190 0.8232 0.2783", "Zr": "0.6389 0.6760 0.6830; 0.1195 0.7145 0.6781; 0.6559 0.1426 0.6779; 0.1326 0.2308 0.6743; 0.3210 0.3618 0.5663; 0.3036 0.8540 0.5636; 0.8017 0.8973 0.5570; 0.7889 0.3888 0.5535; 0.9771 0.0420 0.4450; 0.9786 0.5234 0.4428; 0.4580 0.5934 0.4417; 0.4519 0.0686 0.4349; 0.5747 0.2940 0.3299; 0.6694 0.7188 0.3291; 0.1319 0.2474 0.3196; 0.0832 0.7799 0.3157"}}, "notes_on_the_results": {"doubts": ["By formal charges, the crystal's polarisation and any moved ions leave over 11 μC/cm² on each face. So its energy and stress include those of the field and the changed polarisation throughout it, and aren't its faces' own."]}, "run_times": ["a crystal's r²SCAN+rVV10 relaxation in VASP, with steps from PET-MAD, 10 runs (12 to 24 atoms): 274 to 1,537 s each on 16 vCPUs (AMD EPYC, Intel Xeon).", "a search of the faces with the learned potential PET-MAD, 2 runs (48 atoms): 250 to 434 s each on 16 vCPUs (AMD EPYC, Intel Xeon).", "a film's r²SCAN+rVV10 relaxation in VASP, with steps from PET-MAD, 3 runs (48 atoms): 377 to 565 s each on 16 vCPUs (AMD EPYC, Intel Xeon).", "relaxations with the learned potential PET-MAD (48 atoms): 46 s on 8 vCPUs (AMD EPYC).", "a film's single points in VASP, in r²SCAN+rVV10, r²SCAN, PBEsol and the LDA, with Bader's charges by critic2 (48 atoms): 751 s on 16 vCPUs (AMD EPYC).", "a film's r²SCAN+rVV10 single point in VASP, as a triplet (48 atoms): 1,274 s on 16 vCPUs (AMD EPYC).", "a film's one-shot HSE06 single point in VASP, after one in r²SCAN+rVV10 (48 atoms): 959 s on 16 vCPUs (Intel Xeon).", "a film's HSE06 single point in VASP, after one in r²SCAN+rVV10 (48 atoms): 8,761 s on 32 vCPUs (AMD EPYC).", "a crystal's single points in VASP, in r²SCAN+rVV10, r²SCAN, PBEsol and the LDA, with Bader's charges by critic2 (12 atoms): 209 s on 8 vCPUs (Intel Xeon).", "a crystal's one-shot HSE06 single point in VASP, after one in r²SCAN+rVV10, 3 runs (12 atoms): 171 to 297 s each on 8 vCPUs (AMD EPYC).", "a crystal's HSE06 single point in VASP, after one in r²SCAN+rVV10, 3 runs (12 atoms): 880 to 1,197 s each on 32 vCPUs (AMD EPYC, Intel Xeon).", "a crystal's single points in VASP, in r²SCAN+rVV10, r²SCAN, PBEsol and the LDA, with Bader's charges by critic2, 2 runs (12 atoms): 179 to 240 s each on 16 vCPUs (AMD EPYC).", "a crystal's r²SCAN+rVV10 relaxation in VASP, with steps from PET-MAD, 2 runs (12 atoms): 330 to 446 s each on 8 vCPUs (Intel Xeon)."]}